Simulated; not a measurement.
{"fragment": "OCHCC(O)O", "formula": "C3HO3", "face": "Ir(100)", "about": "Part of a network of reactions for the thermal atomic layer deposition of Ir on itself. The slab was cut from the crystal at rev-vdW-DF2's lattice (a = 3.859 Å), and is 7.7 Å thick, with its lowest 60% of atoms held. In rev-vdW-DF2 its surface energy is 22% above that of the lowest face that was tried, (111). In rev-vdW-DF2's tests of this slab with Cl, CO and an adatom, a finer k-mesh than the energies' moved an energy of adsorption by up to 0.009 eV (0.5%), a wider cell (where the site was the same) by 0.02 eV (0.9%), and more held layers by 0.06 eV (3.3%), where the percentages are of those energies' mean size. This face is as it was cut. A real clean Ir(100) takes on a denser, nearly hexagonal top layer, which many adsorbates undo, and which wasn't calculated.", "method": "Plane-wave PAW DFT. rev-vdW-DF2 made the structures and vibrations, from starts that learned potentials proposed, and r²SCAN+rVV10, optB88-vdW and RPBE are single points on those structures. optB88-vdW is close kin to rev-vdW-DF2, so their agreement shows little, and RPBE has no dispersion, so it binds large fragments too weakly. A star marks what is adsorbed. Each fragment is alone in its cell on a clean face, where a film that grows is crowded and rough. Energies are electronic, with no zero-point energy unless they say so. The slab is Ir80, with its lowest 48 atoms held, in a cell of 1.19 nm² by 25 Å, with a dipole correction. Its k-mesh is 2×2 shifted for structures and 3×3 shifted for energies, which are extrapolated from a Gaussian smearing of 0.2 eV. Each energy had a search for lower electronic states. rev-vdW-DF2's also tested for a magnet, and the other methods have spin only where it found one. Free molecules and solids were relaxed in rev-vdW-DF2 too, in cells and meshes of their own, and each method has one cutoff for them and the slab. Atoms count as bonded within 1.22 times the sum of their covalent radii plus 0.1 Å, and hollows of different stacking aren't told apart. Wavenumbers are with the slab held still, so by the reduced mass the stretch of a bond to one of its atoms is too low, by up to about half where that atom is much the lighter.", "search": "The learned potential PET-MAD relaxed 112 starts, which were made by docking it at random sites. It then tried 96 changes to the lowest. Another learned potential relaxed 144 more starts. DFT relaxed 2 of the proposed structures.", "known_errors": ["Against 9 binding energies of H, O and small molecules on Ru, Rh and Ir, derived from measurements, the mean absolute error was 0.33 eV (29% of the mean size) in rev-vdW-DF2, 0.49 (43%) in r²SCAN+rVV10, 0.33 (29%) in optB88-vdW and 0.29 (25%) in RPBE. In rev-vdW-DF2, all of them were too strong. RPBE's error is mostly that of NH₃ and two alkanes, which it binds too weakly or not at all. In rev-vdW-DF2, 7 differences between them of over 0.2 eV (0.61 on average) were 25% off, and 100% had the right sign. So rev-vdW-DF2 missed our pass mark (0.2 eV and 25%, with differences under 50% off and 85% right in sign). Trends between faces are barely tested. No measured case had a halogen, a precursor or a large ligand, or was on Mo or a compound.", "A random 75 early fragments were searched again, about three times as hard and from another seed. In rev-vdW-DF2 that found a state over 0.1 eV lower (3% of a mean formation energy) in 6 of them, by at most 0.8 eV. The larger ones among them had had about 50 to 65 starts on PET-MAD, where later ones have 112."], "first_starts_that_became_something_else_on_PET-MAD": {"OC(O)CCO* + H*": 7, "cyclo[C(CHO)C(O)O]*": 2, "OCHCCO* + O*": 1}, "formation_energy_eV": {"reaction": "3 H2O(g) + 3 CH4(g) → OCHCC(O)O* + 8.5 H2(g)", "rev-vdW-DF2": 3.64, "r²SCAN+rVV10": 3.9, "optB88-vdW": 3.55, "RPBE": 5.57, "range": "2.02 eV, 48% of their mean size (0.35 eV without RPBE)", "signs": "agree"}, "in_rev-vdW-DF2": {"bonded": "O to 2 Ir (×2); C to 1 Ir; C to 2 Ir", "bonds_to_the_slab_Å": {"O1–Ir(s)": [2.12, 2.19], "C2–Ir(s)": [2.34], "C4–Ir(s)": [2.02, 2.14], "O6–Ir(s)": [2.12, 2.15]}, "own_bonds_Å": {"O1–C2": 1.37, "C2–H3": 1.1, "C2–C4": 1.43, "C4–C5": 1.5, "C5–O6": 1.41, "C5–O7": 1.2}, "bader_charge_e": -1.14, "bader_charges_e": {"O1": -0.97, "C2": 0.49, "H3": 0.12, "C4": -0.23, "C5": 1.47, "O6": -0.94, "O7": -1.07}, "work_function_eV": {"clean": 5.81, "with_it": 6.0}, "d_band_centre_of_the_bonded_atoms_when_clean_eV": -2.02, "largest_move_of_a_slab_atom_Å": 0.12, "wavenumbers_cm-1": "59 153 229 266 283 288 331 388 457 471 614 670 708 815 835 1010 1058 1217 1330 1729 3045", "poses_and_their_eV_above_it_on_the_structures_mesh": [["O to 2 Ir (×2); C to 1 Ir; C to 2 Ir", 0.0], ["O to 1 Ir; C to 2 Ir; O to 2 Ir", 0.16]], "structure_Å": "O1 0.00 0.00 1.62; C2 -0.45 1.25 1.95; H3 -1.16 1.23 2.79; C4 0.20 2.45 1.55; C5 0.02 3.69 2.36; O6 0.11 4.89 1.62; O7 -0.19 3.73 3.54; Ir(s) -1.38 -0.40 0.05; Ir(s) 1.51 -0.36 0.06; Ir(s) -1.35 2.34 0.08; Ir(s) 1.54 2.38 0.03; Ir(s) -1.35 5.10 0.06; Ir(s) 1.53 5.10 0.06"}, "run_times": ["a search for a fragment's poses with the learned potential PET-MAD (87 atoms): 610 s on 16 vCPUs (Intel Xeon).", "relaxations with a learned potential, and not DFT (87 atoms): 26 s on one shared H100.", "rev-vdW-DF2 relaxation of a slab, 3 runs (80 to 87 atoms): 58 to 169 s each on 16 vCPUs (AMD EPYC, Intel Xeon).", "rev-vdW-DF2 single point on a slab, with a search for lower electronic states, 3 runs (80 to 87 atoms): 29 to 641 s each on 16 vCPUs (AMD EPYC).", "r²SCAN+rVV10 single point on a slab, with a search for lower electronic states, 2 runs (80 to 87 atoms): 193 to 487 s each on 16 vCPUs (AMD EPYC, Intel Xeon).", "optB88-vdW single point on a slab, with a search for lower electronic states, 2 runs (80 to 87 atoms): 49 to 168 s each on 16 vCPUs (AMD EPYC, Intel Xeon).", "RPBE single point on a slab, with a search for lower electronic states, 2 runs (80 to 87 atoms): 56 to 129 s each on 16 vCPUs (AMD EPYC, Intel Xeon).", "rev-vdW-DF2 force constants of an adsorbate by finite differences in the DFT code, 2 runs (87 atoms): 608 to 1,358 s each on 16 vCPUs (Intel Xeon)."]}